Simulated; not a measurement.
{"formula": "YWN3", "space_group": "Pmc2_1", "property": "large polarons", "method": {"name": "r²SCAN, by Fröhlich's model and Feynman's solution of it, from the band masses, the Born charges and the vibrations at Γ", "program": "dft", "known_error": "In our tests on six simple semiconductors and halides, the electrons' coupling lay within 20% of the value that follows from measurements in five (listed by Devreese, arXiv:cond-mat/0004497) and was half of it in CuCl (whose measured phonon we took from memory), and holes, edges of d or f bands and compounds of Pb, Bi or Po weren't tested."}, "notes": ["Spin–orbit coupling is left out. Where an edge is made of the levels of W, other than s levels, it can change that carrier's mass severalfold, and the other values change with the mass.", "Masses are in electron masses, at the polar phonons' energy from each band edge, and α is the Fröhlich coupling. The model leaves out short-range forces, which can trap a carrier whatever its α.", "Here k is in the reciprocal vectors of the cell that is given.", "The remaining notes are on the crystal's structure and ground state.", "The gap in r²SCAN is typically 20 to 30% too narrow, by our tests.", "With spin–orbit coupling a gap in r²SCAN is usually too narrow, so it needn't be nearer the real one than the gap without."], "caution": "The crystal's structure or ground state is in some doubt; see the notes after the results.", "structure": {"cell": {"a": 3.576, "b": 5.96, "c": 6.075}, "sites": [["Y", "2a", 0, 0.1538, 0], ["W", "2b", 0.5, 0.3088, 0.4706], ["N", "2a", 0, 0.2293, 0.373], ["N", "2b", 0.5, 0.1043, 0.7016], ["N", "2b", 0.5, 0.4162, 0.0949]], "relaxed_in": "r²SCAN", "starting_structure": "a calculated one from the Materials Project"}, "values": {"electron_frohlich_coupling": 0.925, "electron_polaron_binding_meV": 68, "electron_polaron_mass_m_e": 0.75, "hole_frohlich_coupling": 1.23, "hole_polaron_binding_meV": 90, "hole_polaron_mass_m_e": 1.5, "mean_longitudinal_polar_phonon_meV": 72}, "ground_state": {"method": "r²SCAN", "program": "dft", "energy_above_hull_meV_per_atom": 37, "magnetic_order": "none"}, "notes_on_the_results": {"notes": ["ε∞ is 8.17 and ε₀ is 23.0, and 1/ε∞ − 1/ε₀, as a mean over directions, is 0.0782. The longitudinal polar modes that screen most lie between 30 and 118 meV. One mean stands for them only roughly.", "Electrons, at a point near k = (0.5, 0.33, 0): the conductivity mass is 0.61, and α uses ⟨√m⟩² = 0.71. Summed over the polar modes, α is 0.93, and with a mean phonon of 73 meV the length √(ħ/2mω) is 8.6 Å. The polaron is bound by 68.3 meV, and its mass is 0.75. With the band's anisotropy, the coupling is taken to add to the polaron's mass as α = 1.12 would in a round band. By direction and band, the masses run from about 0.34 to 2.2 or more, so one mass stands for them only roughly. Another valley at a point near k = (0.04, 0, 0), 0.06 eV further from the gap, is left out.", "Holes, at the zone-boundary point k = (0, 0.5, 0): the conductivity mass is 1.1, and α uses ⟨√m⟩² = 1.2. Summed over the polar modes, α is 1.23, and with a mean phonon of 72 meV the length √(ħ/2mω) is 6.6 Å. The polaron is bound by 90.2 meV, and its mass is 1.5. With the band's anisotropy, the coupling is taken to add to the polaron's mass as α = 1.36 would in a round band. By direction and band, the masses run from about 0.69 to 2.3 or more, so one mass stands for them only roughly.", "The remaining notes are on the crystal's structure and ground state.", "The crystal lies 37 meV per atom above another structure of this formula, one from our own calculations in space group Pnma."]}, "run_times": {"this_property": ["r²SCAN DFPT Γ-point phonons, permittivity and Born charges with their ground state (10 atoms, 128 k-points, further k-points of its own for the field's response): 43 s on 16 vCPUs (Intel Xeon).", "r²SCAN single point with band energies, 8 runs (10 atoms, 72 k-points): from 8 s (bands at 4 k-points) to 22 s (bands at 99 k-points) on 4 vCPUs (Intel Xeon), summing to 92 s.", "Together these used 18 vCPU-minutes."]}}